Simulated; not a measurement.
{"material": "amorphous Ba₀.₇Ta₀.₃O₁.₄₅ on Si₃Ge", "family": "amorphous insulators on silicon, germanium and other cubic channels", "design": {"channel": "Si3Ge", "host": "Ba", "guest": "Ta", "share": 0.3, "nitrogen": 0}, "what": "one periodic stack of amorphous Ba₀.₇Ta₀.₃O₁.₄₅ and Si₃Ge(001), with two interfaces", "formula": "Ba28Ta12Ge24O74Si64", "method": "A stack is periodic, with two abrupt interfaces on Si₃Ge(001), and has no native oxide, interlayer, hydrogen or fixed charge. The insulator has just enough extra anions to take the electrons of the faces' cut bonds. The channel is an unstrained, ordered cell of eight atoms, and not a random alloy. The insulator was melted and quenched between the faces by the learned potential PET-MAD, with every mass set to 25 u, under restraints that keep the channel whole, its back bonds free of anions, the anions apart and the film unpolarised. Then r²SCAN relaxed it for up to about eight steps at one k-point, with the channel's inner planes held, and lined up the two sides by the potentials at their atoms. The insulator's edges are medians over 6 cells of the glass alone, which PET-MAD quenched and r²SCAN relaxed. They are from PBE0 with 1/ε∞ of exact exchange, in one snapshot of PET-MAD's zero-point and 300 K vibrations. The channel's edges are HSE06's at r²SCAN's lattice, with the valence edge raised as spin–orbit coupling raises r²SCAN's. The code is our DFT code, but for the channel's lattice and spin–orbit shift and the glass's ε∞, which are VASP's.", "check_against_measurements": {"summary": "This method failed its check, against internal photoemission from one group on 12 channels and photoemission from seven groups on silicon. Between channels, a change in the insulator's conduction edge over the channel's valence edge was 0.68 eV off (root mean square), where 0.5 was allowed and predicting no change gives 0.70. A change of insulator was 0.69 eV off for electrons, against 0.64, and 0.87 for holes, against 0.92. Without silica, both were about twice as far off as predicting no change. Against internal photoemission, the conduction edges of insulators other than silica lay 0.5 eV too low on silicon, on average, and 0.5 eV too high on germanium. Barriers for holes were 0.7 eV too high on average, and Al₂O₃'s and HfO₂'s on silicon 0.9 to 2.3 eV too high. Nine of the alloy channels weren't compared, SiGe among them. The channel's gap, which the barrier for electrons subtracts, is unchecked, as are the density, the permittivity and the bonds.", "properties": {}}, "caveats": ["The potential feels no long-range field, and it sets where the ions near the interface end up, and so the interface's dipole. Melting eight pairs again in r²SCAN moved their mean barriers by up to 0.7 eV, and the standard errors leave that out.", "A stack has a gap if r²SCAN gives it over 0.3 eV at its one k-point. The others are averaged in, and the mean is unsound if they are the majority.", "By our own rule, a cell is partly crystallised if its cations' strongest Bragg peak is over half a perfect crystal's. Glassy ones have 0.15 to 0.4 of it, and some lie between.", "The hybrid's gaps of these glasses can miss those of real films by about 2 eV either way. Silica's is 9.9 eV against a measured 8.9 (Afanas'ev and Stesmans, 2000)."], "this_stack": {"electron_barrier_ev": 2.868, "hole_barrier_ev": 1.327, "r2scan_gap_at_one_k_point_ev": 0.167}, "mean_of_all_stacks": {"electron_barrier_ev": 1.766, "hole_barrier_ev": 2.428, "percent_with_a_gap": 80.0}, "partly_crystallised": false, "strongest_bragg_peak_of_the_cations": 0.261, "mean_atom_of_the_channel_faces": {"bonds_to_insulator_anions": 1.812, "bonds_to_insulator_cations": 0.0, "bonds_along_the_face": 0.125, "share_with_under_four_bonds": 0.062}, "largest_force_left_ev_angstrom": 0.052, "quench_ps": 13.8, "structure_from_learned_potential": {"lattice_angstrom": [[10.99, 0.0, 0.0], [0.0, 10.99, 0.0], [0.0, 0.0, 36.61]], "sites_fractional": [["Si", 0.0391, 0.036, 0.3746], ["Si", 0.1892, 0.1996, 0.3626], ["Si", 0.0011, 0.5432, 0.3814], ["Si", 0.2344, 0.7284, 0.3806], ["Si", 0.5034, 0.0344, 0.3767], ["Si", 0.7267, 0.229, 0.3788], ["Si", 0.5163, 0.5236, 0.378], ["Si", 0.7286, 0.7327, 0.3762], ["Ge", 0.1063, 0.3851, 0.3425], ["Si", 0.3705, 0.1348, 0.336], ["Ge", 0.1303, 0.8732, 0.3404], ["Si", 0.3748, 0.6282, 0.3398], ["Ge", 0.6221, 0.3748, 0.3406], ["Si", 0.8748, 0.1271, 0.3404], ["Ge", 0.6127, 0.8782, 0.3407], ["Si", 0.8736, 0.6355, 0.3372], ["Si", 0.9958, 0.2483, 0.3014], ["Ge", 0.2512, 0.9979, 0.2997], ["Si", 0.0014, 0.7547, 0.3004], ["Ge", 0.2498, 0.4987, 0.3022], ["Si", 0.5004, 0.2554, 0.3], ["Ge", 0.7502, 0.9977, 0.302], ["Si", 0.4963, 0.7505, 0.3009], ["Ge", 0.7514, 0.4993, 0.3012], ["Si", 0.1236, 0.1264, 0.2627], ["Si", 0.3764, 0.3736, 0.2627], ["Si", 0.1236, 0.6264, 0.2627], ["Si", 0.3764, 0.8736, 0.2627], ["Si", 0.6236, 0.1264, 0.2627], ["Si", 0.8764, 0.3736, 0.2627], ["Si", 0.6236, 0.6264, 0.2627], ["Si", 0.8764, 0.8736, 0.2627], ["Si", 0.9986, 0.0014, 0.226], ["Si", 0.2514, 0.2486, 0.226], ["Si", 0.9986, 0.5014, 0.226], ["Si", 0.2514, 0.7486, 0.226], ["Si", 0.4986, 0.0014, 0.226], ["Si", 0.7514, 0.2486, 0.226], ["Si", 0.4986, 0.5014, 0.226], ["Si", 0.7514, 0.7486, 0.226], ["Ge", 0.1236, 0.3736, 0.1885], ["Si", 0.3764, 0.1264, 0.1885], ["Ge", 0.1236, 0.8736, 0.1885], ["Si", 0.3764, 0.6264, 0.1885], ["Ge", 0.6236, 0.3736, 0.1885], ["Si", 0.8764, 0.1264, 0.1885], ["Ge", 0.6236, 0.8736, 0.1885], ["Si", 0.8764, 0.6264, 0.1885], ["Si", 0.9986, 0.2486, 0.1501], ["Ge", 0.2514, 0.0014, 0.1501], ["Si", 0.9986, 0.7486, 0.1501], ["Ge", 0.2514, 0.5014, 0.1501], ["Si", 0.4986, 0.2486, 0.1501], ["Ge", 0.7514, 0.0014, 0.1501], ["Si", 0.4986, 0.7486, 0.1501], ["Ge", 0.7514, 0.5014, 0.1501], ["Si", 0.1236, 0.1264, 0.1126], ["Si", 0.3764, 0.3736, 0.1126], ["Si", 0.1236, 0.6264, 0.1126], ["Si", 0.3764, 0.8736, 0.1126], ["Si", 0.6236, 0.1264, 0.1126], ["Si", 0.8764, 0.3736, 0.1126], ["Si", 0.6236, 0.6264, 0.1126], ["Si", 0.8764, 0.8736, 0.1126], ["Si", 0.0013, 0.9986, 0.0753], ["Si", 0.2572, 0.2437, 0.077], ["Si", 0.0005, 0.5007, 0.0765], ["Si", 0.252, 0.7468, 0.074], ["Si", 0.5004, 0.9986, 0.0735], ["Si", 0.7524, 0.246, 0.0749], ["Si", 0.5003, 0.4977, 0.0748], ["Si", 0.7444, 0.7545, 0.0772], ["Ge", 0.1258, 0.3651, 0.0419], ["Si", 0.3814, 0.1299, 0.0362], ["Ge", 0.1212, 0.8682, 0.0361], ["Si", 0.3781, 0.6217, 0.0361], ["Ge", 0.6219, 0.3635, 0.0365], ["Si", 0.88, 0.1247, 0.0375], ["Ge", 0.6154, 0.8604, 0.0345], ["Si", 0.8754, 0.6353, 0.0431], ["Si", 0.0215, 0.2355, 0.0013], ["Ge", 0.2328, 0.0195, 0.0002], ["Si", 0.9728, 0.7591, 0.0], ["Ge", 0.2634, 0.4706, 0.0011], ["Si", 0.4857, 0.264, 0.9943], ["Ge", 0.7704, 0.9757, 0.0011], ["Si", 0.5158, 0.7092, 0.9941], ["Ge", 0.7442, 0.5178, 0.0059], ["O", 0.7807, 0.2791, 0.4155], ["O", 0.459, 0.5518, 0.686], ["O", 0.9892, 0.2797, 0.527], ["O", 0.467, 0.4779, 0.4158], ["O", 0.595, 0.0886, 0.8868], ["O", 0.0803, 0.3069, 0.7898], ["Ta", 0.6155, 0.0912, 0.5213], ["Ba", 0.2976, 0.2637, 0.9159], ["O", 0.7123, 0.0358, 0.961], ["Ba", 0.7246, 0.4993, 0.4551], ["O", 0.8344, 0.6712, 0.6721], ["O", 0.8893, 0.8698, 0.9827], ["Ba", 0.4442, 0.9248, 0.9137], ["O", 0.4637, 0.0558, 0.5036], ["O", 0.4623, 0.7384, 0.9553], ["O", 0.541, 0.2136, 0.957], ["O", 0.2366, 0.8886, 0.7976], ["Ba", 0.0765, 0.0608, 0.7651], ["O", 0.8339, 0.1182, 0.8014], ["Ba", 0.0393, 0.9799, 0.9234], ["Ta", 0.7126, 0.0148, 0.6002], ["O", 0.8848, 0.6383, 0.8034], ["O", 0.6299, 0.6219, 0.3852], ["Ba", 0.7831, 0.3328, 0.5609], ["Ta", 0.1868, 0.0985, 0.6623], ["Ba", 0.5206, 0.387, 0.641], ["O", 0.156, 0.7006, 0.4961], ["Ta", 0.8109, 0.5739, 0.6306], ["O", 0.7751, 0.7836, 0.4142], ["O", 0.1914, 0.5463, 0.8183], ["Ba", 0.0484, 0.5654, 0.5367], ["O", 0.1784, 0.4872, 0.9593], ["O", 0.661, 0.9118, 0.7916], ["O", 0.7906, 0.4075, 0.6384], ["O", 0.6918, 0.2324, 0.5032], ["O", 0.096, 0.8154, 0.8739], ["O", 0.5825, 0.2828, 0.693], ["O", 0.6027, 0.1719, 0.571], ["O", 0.0159, 0.6695, 0.9672], ["Ta", 0.9961, 0.495, 0.9517], ["Ta", 0.1535, 0.2624, 0.5139], ["Ba", 0.3389, 0.5834, 0.4718], ["O", 0.225, 0.414, 0.5163], ["O", 0.8239, 0.5022, 0.9637], ["O", 0.3568, 0.332, 0.7986], ["Ta", 0.2039, 0.3773, 0.8161], ["O", 0.1546, 0.2041, 0.4671], ["Ba", 0.0421, 0.7816, 0.6508], ["O", 0.6046, 0.9495, 0.5634], ["O", 0.3444, 0.805, 0.8617], ["O", 0.2734, 0.0429, 0.8786], ["O", 0.8249, 0.889, 0.6009], ["O", 0.6362, 0.6054, 0.7717], ["Ba", 0.2349, 0.9805, 0.4648], ["Ba", 0.0146, 0.0141, 0.5635], ["O", 0.9533, 0.6076, 0.6053], ["Ba", 0.5363, 0.276, 0.843], ["Ba", 0.7484, 0.7841, 0.7299], ["O", 0.2362, 0.0282, 0.7051], ["Ba", 0.8955, 0.1329, 0.4662], ["O", 0.4348, 0.9925, 0.412], ["O", 0.3475, 0.6327, 0.7536], ["O", 0.7261, 0.4088, 0.823], ["O", 0.1231, 0.6283, 0.3863], ["O", 0.157, 0.9796, 0.6259], ["O", 0.8325, 0.138, 0.5961], ["Ba", 0.1065, 0.695, 0.77], ["O", 0.8532, 0.1091, 0.9018], ["Ta", 0.3806, 0.6855, 0.7071], ["O", 0.1647, 0.3288, 0.8633], ["Ta", 0.7325, 0.5748, 0.8128], ["O", 0.4866, 0.8164, 0.7139], ["O", 0.3769, 0.3629, 0.9838], ["O", 0.9332, 0.5217, 0.4182], ["Ta", 0.7005, 0.1549, 0.9197], ["O", 0.5712, 0.1708, 0.7757], ["O", 0.621, 0.1236, 0.3846], ["Ba", 0.9761, 0.7741, 0.4618], ["O", 0.0459, 0.1801, 0.6737], ["O", 0.4203, 0.4281, 0.8878], ["O", 0.2174, 0.1439, 0.5454], ["O", 0.721, 0.9798, 0.4982], ["O", 0.7054, 0.3137, 0.9032], ["Ba", 0.8793, 0.8741, 0.8302], ["O", 0.6347, 0.0347, 0.6443], ["Ba", 0.6036, 0.5303, 0.9108], ["Ta", 0.2047, 0.921, 0.8481], ["O", 0.6762, 0.5971, 0.6012], ["O", 0.1133, 0.1318, 0.9849], ["O", 0.0268, 0.9723, 0.4989], ["O", 0.625, 0.6104, 0.9867], ["O", 0.2276, 0.7193, 0.6872], ["Ba", 0.6899, 0.7287, 0.541], ["O", 0.736, 0.041, 0.7251], ["O", 0.5523, 0.6708, 0.4871], ["O", 0.6619, 0.6614, 0.8506], ["O", 0.328, 0.1796, 0.6452], ["O", 0.0208, 0.9987, 0.4161], ["Ba", 0.4609, 0.7761, 0.8012], ["O", 0.2664, 0.9778, 0.9561], ["O", 0.9855, 0.3217, 0.9669], ["O", 0.2829, 0.7719, 0.4188], ["O", 0.064, 0.0228, 0.8366], ["Ba", 0.5792, 0.8583, 0.4523], ["Ba", 0.5132, 0.408, 0.7474], ["Ba", 0.3859, 0.0617, 0.5837], ["O", 0.9951, 0.4961, 0.9038], ["Ba", 0.8079, 0.2029, 0.6738], ["O", 0.9472, 0.8662, 0.7625], ["Ta", 0.7024, 0.0658, 0.7742], ["Ba", 0.4878, 0.0668, 0.701], ["O", 0.8472, 0.6026, 0.506], ["Ba", 0.923, 0.2703, 0.8499], ["Ba", 0.2322, 0.6074, 0.8855]]}, "structure_after_r2scan": {"lattice_angstrom": [[10.99, 0.0, 0.0], [0.0, 10.99, 0.0], [0.0, 0.0, 36.61]], "sites_fractional": [["Si", 0.0411, 0.0339, 0.3754], ["Si", 0.1892, 0.199, 0.3625], ["Si", 0.0033, 0.5442, 0.3811], ["Si", 0.2409, 0.7243, 0.3806], ["Si", 0.5011, 0.0355, 0.3772], ["Si", 0.7264, 0.228, 0.3794], ["Si", 0.5183, 0.5246, 0.3786], ["Si", 0.7297, 0.7339, 0.3763], ["Ge", 0.1087, 0.3854, 0.3432], ["Si", 0.3707, 0.1353, 0.3359], ["Ge", 0.1313, 0.8715, 0.3398], ["Si", 0.3772, 0.6257, 0.338], ["Ge", 0.6241, 0.3759, 0.3395], ["Si", 0.8755, 0.1239, 0.3399], ["Ge", 0.6118, 0.8793, 0.3413], ["Si", 0.8744, 0.6363, 0.3377], ["Si", 0.9962, 0.2481, 0.3017], ["Ge", 0.2513, 0.9984, 0.2995], ["Si", 0.0013, 0.7534, 0.3006], ["Ge", 0.2488, 0.4975, 0.3021], ["Si", 0.5004, 0.2553, 0.3], ["Ge", 0.7489, 0.9974, 0.3021], ["Si", 0.4983, 0.7514, 0.3008], ["Ge", 0.7534, 0.5016, 0.3011], ["Si", 0.1236, 0.1264, 0.2627], ["Si", 0.3764, 0.3736, 0.2627], ["Si", 0.1236, 0.6264, 0.2627], ["Si", 0.3764, 0.8736, 0.2627], ["Si", 0.6236, 0.1264, 0.2627], ["Si", 0.8764, 0.3736, 0.2627], ["Si", 0.6236, 0.6264, 0.2627], ["Si", 0.8764, 0.8736, 0.2627], ["Si", 0.9986, 0.0014, 0.226], ["Si", 0.2514, 0.2486, 0.226], ["Si", 0.9986, 0.5014, 0.226], ["Si", 0.2514, 0.7486, 0.226], ["Si", 0.4986, 0.0014, 0.226], ["Si", 0.7514, 0.2486, 0.226], ["Si", 0.4986, 0.5014, 0.226], ["Si", 0.7514, 0.7486, 0.226], ["Ge", 0.1236, 0.3736, 0.1885], ["Si", 0.3764, 0.1264, 0.1885], ["Ge", 0.1236, 0.8736, 0.1885], ["Si", 0.3764, 0.6264, 0.1885], ["Ge", 0.6236, 0.3736, 0.1885], ["Si", 0.8764, 0.1264, 0.1885], ["Ge", 0.6236, 0.8736, 0.1885], ["Si", 0.8764, 0.6264, 0.1885], ["Si", 0.9986, 0.2486, 0.1501], ["Ge", 0.2514, 0.0014, 0.1501], ["Si", 0.9986, 0.7486, 0.1501], ["Ge", 0.2514, 0.5014, 0.1501], ["Si", 0.4986, 0.2486, 0.1501], ["Ge", 0.7514, 0.0014, 0.1501], ["Si", 0.4986, 0.7486, 0.1501], ["Ge", 0.7514, 0.5014, 0.1501], ["Si", 0.1236, 0.1264, 0.1126], ["Si", 0.3764, 0.3736, 0.1126], ["Si", 0.1236, 0.6264, 0.1126], ["Si", 0.3764, 0.8736, 0.1126], ["Si", 0.6236, 0.1264, 0.1126], ["Si", 0.8764, 0.3736, 0.1126], ["Si", 0.6236, 0.6264, 0.1126], ["Si", 0.8764, 0.8736, 0.1126], ["Si", 0.002, 0.9985, 0.0755], ["Si", 0.2562, 0.2447, 0.0771], ["Si", 0.0001, 0.5015, 0.0769], ["Si", 0.2521, 0.7469, 0.0743], ["Si", 0.5004, 0.9989, 0.0737], ["Si", 0.7521, 0.2465, 0.0751], ["Si", 0.5005, 0.4976, 0.0747], ["Si", 0.7432, 0.7557, 0.0773], ["Ge", 0.1251, 0.3681, 0.042], ["Si", 0.381, 0.1302, 0.0366], ["Ge", 0.1224, 0.8686, 0.0364], ["Si", 0.3779, 0.6227, 0.0362], ["Ge", 0.6237, 0.365, 0.0362], ["Si", 0.8815, 0.1267, 0.038], ["Ge", 0.6167, 0.864, 0.034], ["Si", 0.8755, 0.6363, 0.0439], ["Si", 0.023, 0.2368, 0.0017], ["Ge", 0.2337, 0.0199, 0.0006], ["Si", 0.9726, 0.7601, 0.0012], ["Ge", 0.2644, 0.4713, 0.0015], ["Si", 0.4847, 0.2643, 0.9953], ["Ge", 0.7737, 0.9795, 0.0018], ["Si", 0.5165, 0.7112, 0.9948], ["Ge", 0.7446, 0.5212, 0.0066], ["O", 0.781, 0.2796, 0.4156], ["O", 0.4479, 0.5595, 0.6836], ["O", 0.9917, 0.2769, 0.5274], ["O", 0.4681, 0.4749, 0.4156], ["O", 0.5877, 0.0977, 0.887], ["O", 0.0826, 0.3144, 0.7888], ["Ta", 0.6152, 0.0845, 0.5186], ["Ba", 0.3056, 0.2696, 0.9147], ["O", 0.7225, 0.0421, 0.961], ["Ba", 0.7273, 0.5005, 0.4562], ["O", 0.8315, 0.6769, 0.6707], ["O", 0.8896, 0.8706, 0.9837], ["Ba", 0.4432, 0.9273, 0.9135], ["O", 0.4604, 0.058, 0.5021], ["O", 0.4633, 0.7419, 0.9559], ["O", 0.5399, 0.2116, 0.9583], ["O", 0.2362, 0.8961, 0.7973], ["Ba", 0.0817, 0.0679, 0.7647], ["O", 0.8387, 0.1256, 0.7982], ["Ba", 0.0392, 0.9883, 0.923], ["Ta", 0.7095, 0.0246, 0.5981], ["O", 0.884, 0.6498, 0.8025], ["O", 0.6295, 0.6237, 0.3852], ["Ba", 0.7818, 0.3354, 0.56], ["Ta", 0.1907, 0.112, 0.6595], ["Ba", 0.5115, 0.3951, 0.6387], ["O", 0.1685, 0.7116, 0.496], ["Ta", 0.8096, 0.5818, 0.6287], ["O", 0.7756, 0.7846, 0.4144], ["O", 0.1911, 0.5543, 0.8176], ["Ba", 0.0567, 0.5741, 0.5372], ["O", 0.1796, 0.4875, 0.9597], ["O", 0.6617, 0.9219, 0.7901], ["O", 0.7905, 0.4154, 0.6359], ["O", 0.6977, 0.2257, 0.5023], ["O", 0.0938, 0.8234, 0.8738], ["O", 0.5794, 0.2914, 0.6903], ["O", 0.608, 0.1685, 0.569], ["O", 0.0168, 0.6693, 0.9687], ["Ta", 0.9972, 0.4958, 0.9523], ["Ta", 0.1544, 0.2643, 0.5123], ["Ba", 0.3427, 0.5807, 0.472], ["O", 0.227, 0.416, 0.5157], ["O", 0.8251, 0.5024, 0.9648], ["O", 0.3594, 0.3407, 0.7983], ["Ta", 0.2058, 0.3857, 0.8152], ["O", 0.1503, 0.2051, 0.4657], ["Ba", 0.0402, 0.7899, 0.6506], ["O", 0.6046, 0.9503, 0.5604], ["O", 0.3419, 0.8108, 0.8613], ["O", 0.2709, 0.0471, 0.8793], ["O", 0.8249, 0.8996, 0.5966], ["O", 0.6359, 0.6097, 0.772], ["Ba", 0.2341, 0.9771, 0.469], ["Ba", 0.0127, 0.0285, 0.5649], ["O", 0.9528, 0.6166, 0.6037], ["Ba", 0.5401, 0.2844, 0.8416], ["Ba", 0.7485, 0.7903, 0.7296], ["O", 0.2399, 0.0485, 0.7033], ["Ba", 0.8972, 0.1316, 0.4661], ["O", 0.4313, 0.9961, 0.4125], ["O", 0.3515, 0.6349, 0.7531], ["O", 0.7325, 0.419, 0.8251], ["O", 0.1268, 0.6288, 0.3855], ["O", 0.1644, 0.9859, 0.6249], ["O", 0.8302, 0.1486, 0.5982], ["Ba", 0.1057, 0.7022, 0.7676], ["O", 0.848, 0.106, 0.8983], ["Ta", 0.3753, 0.6925, 0.7066], ["O", 0.1691, 0.3372, 0.8626], ["Ta", 0.7341, 0.5835, 0.813], ["O", 0.4819, 0.8226, 0.7134], ["O", 0.3773, 0.3639, 0.9844], ["O", 0.9372, 0.5243, 0.4185], ["Ta", 0.7008, 0.1567, 0.9191], ["O", 0.5757, 0.1819, 0.7744], ["O", 0.6183, 0.1264, 0.384], ["Ba", 0.9748, 0.7731, 0.4614], ["O", 0.0484, 0.1936, 0.6683], ["O", 0.4269, 0.436, 0.8878], ["O", 0.2213, 0.1429, 0.542], ["O", 0.7134, 0.9714, 0.4937], ["O", 0.7088, 0.3171, 0.9054], ["Ba", 0.8795, 0.8839, 0.8288], ["O", 0.6308, 0.0343, 0.642], ["Ba", 0.6118, 0.5355, 0.9108], ["Ta", 0.2036, 0.9272, 0.8479], ["O", 0.6755, 0.6068, 0.5993], ["O", 0.115, 0.1327, 0.9861], ["O", 0.0203, 0.97, 0.5001], ["O", 0.6254, 0.6122, 0.9872], ["O", 0.2166, 0.7274, 0.6908], ["Ba", 0.7017, 0.7369, 0.54], ["O", 0.7342, 0.0469, 0.7227], ["O", 0.5625, 0.6591, 0.486], ["O", 0.6629, 0.6717, 0.8505], ["O", 0.3296, 0.1931, 0.6411], ["O", 0.0267, 0.9973, 0.4169], ["Ba", 0.4605, 0.7814, 0.8005], ["O", 0.2661, 0.9777, 0.9566], ["O", 0.9865, 0.3206, 0.9668], ["O", 0.2981, 0.7634, 0.4181], ["O", 0.0649, 0.0317, 0.8362], ["Ba", 0.5706, 0.8475, 0.4499], ["Ba", 0.5082, 0.417, 0.7452], ["Ba", 0.387, 0.061, 0.5822], ["O", 0.9944, 0.5016, 0.9045], ["Ba", 0.8082, 0.2136, 0.6721], ["O", 0.9499, 0.8739, 0.7601], ["Ta", 0.7047, 0.0746, 0.7719], ["Ba", 0.4892, 0.0738, 0.6994], ["O", 0.8597, 0.6099, 0.5045], ["Ba", 0.9271, 0.273, 0.8484], ["Ba", 0.2312, 0.6126, 0.8847]]}, "definitions": "The barrier for holes is the channel's valence edge less the insulator's, and that for electrons is the insulator's conduction edge less the channel's. By our own rule, the glass's valence edge passes over one filled level for every 20 anions, which in oxides usually puts it 0.2 to 0.7 eV under the highest, and with nitrogen can put it further. Its conduction edge passes over up to as many empty levels that are spread over fewer than ten atoms.", "run_times": ["r²SCAN and HSE06 on the channel's crystal in our DFT code (8 atoms): 120 s on 16 vCPUs (Intel Xeon).", "melt, quench and vibrations of the glass with PET-MAD, 6 runs (98 atoms): 1,213 to 2,174 s each on 4 vCPUs (AMD EPYC, Intel Xeon).", "r²SCAN relaxation of the glass in our DFT code, 6 runs (98 atoms): 298 to 1,382 s each on 16 vCPUs (Intel Xeon).", "levels of the glass in our DFT code, once with HSE06 and twice with dielectric-dependent PBE0, 6 runs (98 atoms): 363 to 659 s each on 16 vCPUs (AMD EPYC, Intel Xeon).", "melt and quench of the insulator on the channel with PET-MAD, 10 runs (202 atoms): 482 to 1,589 s each on 16 vCPUs (AMD EPYC, Intel Xeon).", "r²SCAN relaxation of the stack in our DFT code, 10 runs (202 atoms): 162 to 813 s each on 16 vCPUs (AMD EPYC, Intel Xeon)."]}